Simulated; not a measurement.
{"formula": "Na3I2Br", "space_group": "Immm", "property": "effective masses", "method": {"name": "r²SCAN+rVV10 without spin–orbit coupling or phonons, as the bare bands' conductivity masses, averaged over each edge's carriers at 300 K", "program": "The DFT code and BoltzTraP2 26.3.1", "known_error": "In our tests against HSE06 with spin–orbit coupling, r²SCAN's mean masses were 8% off for the electrons of 12 semiconductors and 13% off for the holes of nine, which were mostly too light."}, "notes": ["A carrier's mass is the harmonic mean over directions.", "The distance to the next band is the least at one k-point, among the states within 0.1 eV of the edge.", "Spin–orbit coupling on its heavy atoms can change the masses markedly.", "Values are capped at 50 mₑ. A heavier mass is only rough, and the interpolation's noise can make it far too light.", "Coordinates of k are in the reciprocal axes of the conventional cell.", "The remaining notes are on the crystal's structure and ground state.", "The gap of a halide in r²SCAN+rVV10 is typically 25 to 35% too narrow, by our tests.", "With spin–orbit coupling a gap in r²SCAN+rVV10 is usually too narrow, so it needn't be nearer the real one than the gap without."], "caution": "Some of these results are doubtful; see the notes after them.", "values": {"electron_mass_mₑ": 0.3, "electron_masses_by_direction_mₑ": {"along b": 0.3, "along c": 0.3, "along a": 0.31}, "electron_density_of_states_mass_mₑ": 0.3, "effective_density_of_conduction_states_at_300_K_per_cm3": 4.1e+18, "conduction_bottom_at": "Γ", "distance_to_the_next_conduction_band_eV": 1.76, "hole_mass_mₑ": 1.3, "hole_masses_by_direction_mₑ": {"along a": 0.5, "along b": 2.8, "along c": "over 50"}, "hole_density_of_states_mass_mₑ": 3.1, "effective_density_of_valence_states_at_300_K_per_cm3": 1.4e+20, "valence_top_at": "zone-boundary point k = (0, 0, 1)", "distance_to_the_next_valence_band_eV": 0.14}, "structure": {"cell": {"a": 4.403, "b": 6.257, "c": 13.24}, "sites": [["Na", "2a", 0, 0, 0], ["Na", "4i", 0, 0, 0.347], ["I", "4j", 0.5, 0, 0.1685], ["Br", "2d", 0.5, 0, 0.5]], "relaxed_in": "r²SCAN+rVV10", "starting_structure": "a calculated one from the Alexandria database"}, "ground_state": {"method": "r²SCAN+rVV10", "program": "dft", "energy_above_hull_meV_per_atom": 11, "magnetic_order": "none"}, "notes_on_the_results": {"notes": ["Holes, whose edge lies at the zone-boundary point k = (0, 0, 1): 0.50 mₑ along a, 2.84 along b and 64 along c, with a harmonic mean of 1.27. Their density-of-states mass, with all bands and valleys, is 3.11 mₑ. At the edge's own wavevector, the next band lies 0.44 eV lower. Among the states within 0.1 eV of the edge, that vertical distance falls to about 0.14 eV.", "With spin–orbit coupling the valence top is at Γ, so the holes' masses may differ from these."]}, "run_times": {"this_property": ["r²SCAN+rVV10 single point with band energies, 3 runs (6 atoms, 48 k-points): from 5 s (bands at 1 k-point) to 19 s (bands at 59 k-points) on 4 vCPUs (Intel Xeon), summing to 43 s.", "r²SCAN+rVV10 single point with band energies, 4 runs (6 atoms, 48 k-points): from 8 s (bands at 250 k-points) to 17 s (bands at 320 k-points) on 16 vCPUs (Intel Xeon), summing to 52 s.", "BoltzTraP2, band interpolation and Boltzmann transport (6 atoms, 5 bands, 551 irreducible k-points): 28 s on 4 vCPUs (AMD EPYC).", "Together these used 19 vCPU-minutes."]}}